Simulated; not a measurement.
{"material": "amorphous Mg₀.₆Si₀.₄O₁.₀₂N₀.₂₅ on 4H-SiC", "family": "amorphous insulators on GaN and silicon carbide", "design": {"channel": "4H-SiC", "host": "Mg", "guest": "Si", "share": 0.4, "nitrogen": 0.2}, "what": "one periodic stack of amorphous Mg₀.₆Si₀.₄O₁.₀₂N₀.₂₅ and 4H-SiC(0001), with two interfaces", "formula": "Mg32C120H24N16O62Si141", "method": "Quenched from the melt with the learned potential PET-MAD, and partly relaxed in r²SCAN with the channel's inner planes held. The barriers use this stack's line-up, HSE06 edges for the channel, and dielectric-dependent PBE0 edges for the vibrating glass. The channel is two mirrored halves, whose backs are capped with hydrogen and face each other across a gap.", "check_against_measurements": {"summary": "Barriers for holes were compared with 18 photoemission values from three groups, mostly of simple oxides on GaN. A change of insulator within one group's values was 0.63 eV off, against 1.03 eV for predicting no change, but among the metal oxides alone it was hardly better than predicting no change. Barriers for electrons failed the same check (1.6 eV off, no better than no change), and oxynitrides, the interface's own dipole and the other properties are unchecked.", "properties": {"barrier for holes": {"bar": "missed, with an error in a change of 0.63 eV, where 0.5 was allowed and predicting no change gives 1.03", "least_change_taken_as_resolved": "0.65 eV"}}, "failed": {"barrier for electrons": "an error in a change of 1.63 eV, against a bar of 0.50 and 1.60 for predicting no change"}}, "known_limit": "Against 12 measured cases on GaN and SiC, ten of this method's conduction edges were within about 0.8 eV, as often high as low. MgO's was about 3 eV too low, and that of an oxide of Al and Ti 1.5 eV too high. So a change in the barrier for electrons between insulators was no better than predicting none.", "caveats": ["By our own rule, a cell is partly crystallised if its cations' strongest Bragg peak is over half a perfect crystal's. Glassy ones have 0.15 to 0.4 of it, and some lie between.", "The hybrid's gaps of these glasses can miss those of real films by about 2 eV either way. Silica's is 9.9 eV against a measured 8.9 (Afanas'ev and Stesmans, 2000), and MgO's barriers on GaN are 2.3 eV for holes and 0.1 for electrons, against a measured 1.2 and 2.8 (Supardan and colleagues, 2019)."], "why_null": "On GaN, this method put the conduction edge about 3 eV too low for MgO, and 1.5 eV too high for an oxide of Al and Ti, so it gives no barrier for electrons for insulators like those.", "quench_ps": 14.1, "partly_crystallised": false, "strongest_bragg_peak_of_the_cations": 0.2, "barriers_ev": {"electrons": null, "holes": 1.721}, "r2scan_gap_at_one_k_point_ev": 2.075, "largest_force_left_ev_angstrom": 0.111, "structure_from_learned_potential": {"lattice_angstrom": [[9.228, 5.328, 0.0], [-9.228, 5.328, 0.0], [0.0, 0.0, 45.806]], "sites_fractional": [["Si", 0.9995, 0.5021, 0.5964], ["Si", 0.1663, 0.8335, 0.599], ["Si", 0.9965, 0.0064, 0.5995], ["Si", 0.1708, 0.3344, 0.5964], ["Si", 0.3348, 0.6713, 0.5979], ["Si", 0.326, 0.1576, 0.6004], ["Si", 0.4988, 0.5055, 0.6013], ["Si", 0.6688, 0.8416, 0.6005], ["Si", 0.5036, 0.0031, 0.5966], ["Si", 0.668, 0.3368, 0.5973], ["Si", 0.8314, 0.6663, 0.5976], ["Si", 0.833, 0.1701, 0.5966], ["C", 0.1662, 0.6689, 0.5845], ["C", 0.3324, 0.9991, 0.5847], ["C", 0.1665, 0.165, 0.5843], ["C", 0.335, 0.5033, 0.5846], ["C", 0.5022, 0.8356, 0.5842], ["C", 0.4955, 0.3326, 0.5877], ["C", 0.6658, 0.6699, 0.5862], ["C", 0.8324, 0.0025, 0.5839], ["C", 0.668, 0.1724, 0.5834], ["C", 0.8322, 0.5019, 0.5831], ["C", 0.9987, 0.8364, 0.5864], ["C", 0.003, 0.3361, 0.5845], ["Si", 0.1669, 0.6675, 0.5432], ["Si", 0.3327, 0.9999, 0.5434], ["Si", 0.1666, 0.1657, 0.5432], ["Si", 0.3343, 0.5008, 0.5434], ["Si", 0.5008, 0.8335, 0.5433], ["Si", 0.4985, 0.333, 0.5443], ["Si", 0.6661, 0.6674, 0.544], ["Si", 0.8329, 0.9997, 0.5432], ["Si", 0.6669, 0.1677, 0.5427], ["Si", 0.8328, 0.5002, 0.5425], ["Si", 0.9996, 0.8342, 0.5439], ["Si", 0.0007, 0.3337, 0.5429], ["C", 0.1667, 0.5, 0.5297], ["C", 0.3333, 0.8333, 0.5297], ["C", 0.1667, 1.0, 0.5297], ["C", 0.3333, 0.3333, 0.5297], ["C", 0.5, 0.6667, 0.5297], ["C", 0.5, 0.1667, 0.5297], ["C", 0.6667, 0.5, 0.5297], ["C", 0.8333, 0.8333, 0.5297], ["C", 0.6667, 1.0, 0.5297], ["C", 0.8333, 0.3333, 0.5297], ["C", 0.0, 0.6667, 0.5297], ["C", 0.0, 0.1667, 0.5297], ["Si", 0.1667, 0.5, 0.4883], ["Si", 0.3333, 0.8333, 0.4883], ["Si", 0.1667, 1.0, 0.4883], ["Si", 0.3333, 0.3333, 0.4883], ["Si", 0.5, 0.6667, 0.4883], ["Si", 0.5, 0.1667, 0.4883], ["Si", 0.6667, 0.5, 0.4883], ["Si", 0.8333, 0.8333, 0.4883], ["Si", 0.6667, 1.0, 0.4883], ["Si", 0.8333, 0.3333, 0.4883], ["Si", 0.0, 0.6667, 0.4883], ["Si", 0.0, 0.1667, 0.4883], ["C", 0.1667, 0.6667, 0.4746], ["C", 0.3333, 0.0, 0.4746], ["C", 0.1667, 0.1667, 0.4746], ["C", 0.3333, 0.5, 0.4746], ["C", 0.5, 0.8333, 0.4746], ["C", 0.5, 0.3333, 0.4746], ["C", 0.6667, 0.6667, 0.4746], ["C", 0.8333, 0.0, 0.4746], ["C", 0.6667, 0.1667, 0.4746], ["C", 0.8333, 0.5, 0.4746], ["C", 0.0, 0.8333, 0.4746], ["C", 0.0, 0.3333, 0.4746], ["Si", 0.1667, 0.6667, 0.4334], ["Si", 0.3333, 0.0, 0.4334], ["Si", 0.1667, 0.1667, 0.4334], ["Si", 0.3333, 0.5, 0.4334], ["Si", 0.5, 0.8333, 0.4334], ["Si", 0.5, 0.3333, 0.4334], ["Si", 0.6667, 0.6667, 0.4334], ["Si", 0.8333, 0.0, 0.4334], ["Si", 0.6667, 0.1667, 0.4334], ["Si", 0.8333, 0.5, 0.4334], ["Si", 0.0, 0.8333, 0.4334], ["Si", 0.0, 0.3333, 0.4334], ["C", 1.0, 0.5, 0.4197], ["C", 0.1667, 0.8333, 0.4197], ["C", 0.0, 0.0, 0.4197], ["C", 0.1667, 0.3333, 0.4197], ["C", 0.3333, 0.6667, 0.4197], ["C", 0.3333, 0.1667, 0.4197], ["C", 0.5, 0.5, 0.4197], ["C", 0.6667, 0.8333, 0.4197], ["C", 0.5, 1.0, 0.4197], ["C", 0.6667, 0.3333, 0.4197], ["C", 0.8333, 0.6667, 0.4197], ["C", 0.8333, 0.1667, 0.4197], ["Si", 1.0, 0.5, 0.3784], ["Si", 0.1667, 0.8333, 0.3784], ["Si", 0.0, 0.0, 0.3784], ["Si", 0.1667, 0.3333, 0.3784], ["Si", 0.3333, 0.6667, 0.3784], ["Si", 0.3333, 0.1667, 0.3784], ["Si", 0.5, 0.5, 0.3784], ["Si", 0.6667, 0.8333, 0.3784], ["Si", 0.5, 1.0, 0.3784], ["Si", 0.6667, 0.3333, 0.3784], ["Si", 0.8333, 0.6667, 0.3784], ["Si", 0.8333, 0.1667, 0.3784], ["C", 0.1667, 0.6667, 0.3646], ["C", 0.3333, 0.0, 0.3646], ["C", 0.1667, 0.1667, 0.3646], ["C", 0.3333, 0.5, 0.3646], ["C", 0.5, 0.8333, 0.3646], ["C", 0.5, 0.3333, 0.3646], ["C", 0.6667, 0.6667, 0.3646], ["C", 0.8333, 0.0, 0.3646], ["C", 0.6667, 0.1667, 0.3646], ["C", 0.8333, 0.5, 0.3646], ["C", 0.0, 0.8333, 0.3646], ["C", 0.0, 0.3333, 0.3646], ["H", 0.1667, 0.6667, 0.3413], ["H", 0.3333, 0.0, 0.3413], ["H", 0.1667, 0.1667, 0.3413], ["H", 0.3333, 0.5, 0.3413], ["H", 0.5, 0.8333, 0.3413], ["H", 0.5, 0.3333, 0.3413], ["H", 0.6667, 0.6667, 0.3413], ["H", 0.8333, 0.0, 0.3413], ["H", 0.6667, 0.1667, 0.3413], ["H", 0.8333, 0.5, 0.3413], ["H", 0.0, 0.8333, 0.3413], ["H", 0.0, 0.3333, 0.3413], ["Si", 0.0045, 0.4977, 0.9974], ["Si", 0.1678, 0.8357, 0.9973], ["Si", 0.003, 0.9999, 0.9991], ["Si", 0.1679, 0.333, 0.0017], ["Si", 0.3349, 0.6683, 0.0019], ["Si", 0.3319, 0.1649, 0.0011], ["Si", 0.5009, 0.5002, 0.0024], ["Si", 0.6682, 0.8317, 0.0017], ["Si", 0.5063, 0.0061, 0.9986], ["Si", 0.6689, 0.3374, 0.999], ["Si", 0.8377, 0.666, 0.0001], ["Si", 0.8397, 0.1711, 0.9998], ["C", 0.1677, 0.6681, 0.012], ["C", 0.3369, 0.0003, 0.0131], ["C", 0.1677, 0.1667, 0.0145], ["C", 0.335, 0.5015, 0.0147], ["C", 0.5028, 0.8365, 0.0134], ["C", 0.5, 0.333, 0.0134], ["C", 0.669, 0.666, 0.0145], ["C", 0.8342, 1.0, 0.0126], ["C", 0.6709, 0.1705, 0.0127], ["C", 0.8379, 0.4995, 0.0129], ["C", 0.0021, 0.8333, 0.0139], ["C", 0.0031, 0.3352, 0.0147], ["Si", 0.1659, 0.6669, 0.0543], ["Si", 0.3337, 0.9996, 0.0545], ["Si", 0.1664, 0.1661, 0.0553], ["Si", 0.3332, 0.5001, 0.0557], ["Si", 0.5005, 0.8345, 0.0552], ["Si", 0.5, 0.333, 0.0551], ["Si", 0.6676, 0.6668, 0.0555], ["Si", 0.8338, 1.0, 0.0547], ["Si", 0.6675, 0.1677, 0.0545], ["Si", 0.8348, 0.4998, 0.0544], ["Si", 0.0008, 0.8333, 0.0546], ["Si", 0.0001, 0.334, 0.0552], ["C", 0.1667, 0.5, 0.0686], ["C", 0.3333, 0.8333, 0.0686], ["C", 0.1667, 1.0, 0.0686], ["C", 0.3333, 0.3333, 0.0686], ["C", 0.5, 0.6667, 0.0686], ["C", 0.5, 0.1667, 0.0686], ["C", 0.6667, 0.5, 0.0686], ["C", 0.8333, 0.8333, 0.0686], ["C", 0.6667, 1.0, 0.0686], ["C", 0.8333, 0.3333, 0.0686], ["C", 0.0, 0.6667, 0.0686], ["C", 0.0, 0.1667, 0.0686], ["Si", 0.1667, 0.5, 0.1099], ["Si", 0.3333, 0.8333, 0.1099], ["Si", 0.1667, 1.0, 0.1099], ["Si", 0.3333, 0.3333, 0.1099], ["Si", 0.5, 0.6667, 0.1099], ["Si", 0.5, 0.1667, 0.1099], ["Si", 0.6667, 0.5, 0.1099], ["Si", 0.8333, 0.8333, 0.1099], ["Si", 0.6667, 1.0, 0.1099], ["Si", 0.8333, 0.3333, 0.1099], ["Si", 0.0, 0.6667, 0.1099], ["Si", 0.0, 0.1667, 0.1099], ["C", 0.1667, 0.6667, 0.1237], ["C", 0.3333, 0.0, 0.1237], ["C", 0.1667, 0.1667, 0.1237], ["C", 0.3333, 0.5, 0.1237], ["C", 0.5, 0.8333, 0.1237], ["C", 0.5, 0.3333, 0.1237], ["C", 0.6667, 0.6667, 0.1237], ["C", 0.8333, 0.0, 0.1237], ["C", 0.6667, 0.1667, 0.1237], ["C", 0.8333, 0.5, 0.1237], ["C", 0.0, 0.8333, 0.1237], ["C", 0.0, 0.3333, 0.1237], ["Si", 0.1667, 0.6667, 0.1649], ["Si", 0.3333, 0.0, 0.1649], ["Si", 0.1667, 0.1667, 0.1649], ["Si", 0.3333, 0.5, 0.1649], ["Si", 0.5, 0.8333, 0.1649], ["Si", 0.5, 0.3333, 0.1649], ["Si", 0.6667, 0.6667, 0.1649], ["Si", 0.8333, 0.0, 0.1649], ["Si", 0.6667, 0.1667, 0.1649], ["Si", 0.8333, 0.5, 0.1649], ["Si", 0.0, 0.8333, 0.1649], ["Si", 0.0, 0.3333, 0.1649], ["C", 1.0, 0.5, 0.1785], ["C", 0.1667, 0.8333, 0.1785], ["C", 0.0, 0.0, 0.1785], ["C", 0.1667, 0.3333, 0.1785], ["C", 0.3333, 0.6667, 0.1785], ["C", 0.3333, 0.1667, 0.1785], ["C", 0.5, 0.5, 0.1785], ["C", 0.6667, 0.8333, 0.1785], ["C", 0.5, 1.0, 0.1785], ["C", 0.6667, 0.3333, 0.1785], ["C", 0.8333, 0.6667, 0.1785], ["C", 0.8333, 0.1667, 0.1785], ["Si", 1.0, 0.5, 0.2199], ["Si", 0.1667, 0.8333, 0.2199], ["Si", 0.0, 0.0, 0.2199], ["Si", 0.1667, 0.3333, 0.2199], ["Si", 0.3333, 0.6667, 0.2199], ["Si", 0.3333, 0.1667, 0.2199], ["Si", 0.5, 0.5, 0.2199], ["Si", 0.6667, 0.8333, 0.2199], ["Si", 0.5, 1.0, 0.2199], ["Si", 0.6667, 0.3333, 0.2199], ["Si", 0.8333, 0.6667, 0.2199], ["Si", 0.8333, 0.1667, 0.2199], ["C", 0.1667, 0.6667, 0.2336], ["C", 0.3333, 0.0, 0.2336], ["C", 0.1667, 0.1667, 0.2336], ["C", 0.3333, 0.5, 0.2336], ["C", 0.5, 0.8333, 0.2336], ["C", 0.5, 0.3333, 0.2336], ["C", 0.6667, 0.6667, 0.2336], ["C", 0.8333, 0.0, 0.2336], ["C", 0.6667, 0.1667, 0.2336], ["C", 0.8333, 0.5, 0.2336], ["C", 0.0, 0.8333, 0.2336], ["C", 0.0, 0.3333, 0.2336], ["H", 0.1667, 0.6667, 0.257], ["H", 0.3333, 0.0, 0.257], ["H", 0.1667, 0.1667, 0.257], ["H", 0.3333, 0.5, 0.257], ["H", 0.5, 0.8333, 0.257], ["H", 0.5, 0.3333, 0.257], ["H", 0.6667, 0.6667, 0.257], ["H", 0.8333, 0.0, 0.257], ["H", 0.6667, 0.1667, 0.257], ["H", 0.8333, 0.5, 0.257], ["H", 0.0, 0.8333, 0.257], ["H", 0.0, 0.3333, 0.257], ["O", 0.8083, 0.2253, 0.7309], ["O", 0.5175, 0.2841, 0.848], ["O", 0.6671, 0.2069, 0.686], ["O", 0.4928, 0.5119, 0.9656], ["Mg", 0.2287, 0.7215, 0.9359], ["O", 0.6871, 0.3532, 0.6344], ["O", 0.0159, 0.5527, 0.7895], ["O", 0.9488, 0.8306, 0.7922], ["N", 0.6865, 0.8657, 0.6384], ["O", 0.0302, 0.2926, 0.9157], ["O", 0.5365, 0.1813, 0.915], ["Si", 0.3825, 0.8323, 0.7813], ["Mg", 0.9393, 0.6636, 0.8813], ["O", 0.5227, 0.4352, 0.9041], ["Mg", 0.0432, 0.7339, 0.7693], ["N", 0.8455, 0.0756, 0.686], ["Mg", 0.2199, 0.2776, 0.7958], ["Si", 0.2292, 0.5733, 0.7054], ["O", 0.7478, 0.5514, 0.8105], ["Mg", 0.0927, 0.1471, 0.8984], ["O", 0.1868, 0.6968, 0.7133], ["Mg", 0.463, 0.8445, 0.6577], ["Si", 0.1631, 0.177, 0.6504], ["O", 0.669, 0.697, 0.7536], ["Mg", 0.8452, 0.8265, 0.9447], ["O", 0.5732, 0.9591, 0.713], ["O", 0.6193, 0.6888, 0.8723], ["O", 0.8212, 0.6363, 0.6342], ["N", 0.861, 0.989, 0.8767], ["O", 0.7486, 0.97, 0.7675], ["O", 0.3803, 0.1794, 0.7388], ["O", 0.4988, 0.5234, 0.637], ["O", 0.1819, 0.046, 0.9154], ["O", 0.3547, 0.0098, 0.8478], ["N", 0.0143, 0.9989, 0.9625], ["N", 0.0108, 0.4829, 0.9592], ["O", 0.0407, 0.0915, 0.736], ["Mg", 0.3939, 0.0927, 0.7774], ["Si", 0.2365, 0.5745, 0.8688], ["Si", 0.75, 0.0615, 0.8803], ["Si", 0.6409, 0.801, 0.7763], ["Mg", 0.7534, 0.375, 0.7118], ["N", 0.9955, 0.0412, 0.6373], ["O", 0.3269, 0.487, 0.8778], ["Mg", 0.3995, 0.9025, 0.8736], ["N", 0.2932, 0.1279, 0.6397], ["O", 0.4883, 0.6583, 0.9191], ["O", 0.0226, 0.1402, 0.8093], ["O", 0.1921, 0.3269, 0.6323], ["Mg", 0.5247, 0.1613, 0.657], ["Si", 0.4875, 0.5565, 0.8926], ["O", 0.1609, 0.3372, 0.9659], ["O", 0.6814, 0.0432, 0.913], ["O", 0.8288, 0.6581, 0.9645], ["O", 0.8672, 0.1895, 0.9644], ["Si", 0.5352, 0.0373, 0.9274], ["Mg", 0.9236, 0.9421, 0.703], ["Mg", 0.678, 0.6829, 0.6578], ["Mg", 0.9486, 0.2599, 0.8297], ["Mg", 0.5768, 0.7753, 0.7171], ["Mg", 0.0167, 0.7091, 0.6996], ["Mg", 0.9475, 0.0143, 0.7737], ["O", 0.3963, 0.8911, 0.9151], ["O", 0.5143, 0.0126, 0.6314], ["O", 0.9023, 0.6703, 0.7364], ["Mg", 0.5574, 0.7872, 0.8416], ["N", 0.1752, 0.8522, 0.9602], ["O", 0.3572, 0.6715, 0.9649], ["O", 0.8291, 0.166, 0.632], ["O", 0.832, 0.4729, 0.899], ["Mg", 0.3542, 0.8997, 0.7172], ["O", 0.7864, 0.2375, 0.8077], ["O", 0.427, 0.4023, 0.7727], ["N", 0.4678, 0.7536, 0.7646], ["O", 0.1871, 0.229, 0.6837], ["O", 0.319, 0.1562, 0.9647], ["Mg", 0.5445, 0.3873, 0.8078], ["Mg", 0.2102, 0.1146, 0.7152], ["Mg", 0.7058, 0.1354, 0.77], ["O", 0.3216, 0.1749, 0.8089], ["O", 0.2714, 0.7251, 0.8061], ["Mg", 0.0159, 0.0065, 0.8395], ["O", 0.2023, 0.1494, 0.8597], ["Si", 0.5154, 0.3392, 0.7507], ["N", 0.6011, 0.2847, 0.7754], ["Si", 0.2222, 0.9541, 0.6613], ["O", 0.3689, 0.9658, 0.6762], ["O", 0.5283, 0.0189, 0.9629], ["Mg", 0.0518, 0.2712, 0.709], ["O", 0.3377, 0.6756, 0.6331], ["O", 0.2178, 0.4656, 0.7317], ["O", 0.6506, 0.8013, 0.9643], ["O", 0.132, 0.4567, 0.681], ["O", 0.8647, 0.5221, 0.6814], ["N", 0.6738, 0.7649, 0.8106], ["Si", 0.8119, 0.7254, 0.8149], ["Si", 0.1457, 0.5522, 0.8088], ["Si", 0.1665, 0.0025, 0.949], ["O", 0.6078, 0.9833, 0.8577], ["Mg", 0.3533, 0.5337, 0.763], ["O", 0.5026, 0.9914, 0.7944], ["Mg", 0.627, 0.3417, 0.8863], ["O", 0.3695, 0.7248, 0.8578], ["N", 0.1089, 0.9272, 0.6891], ["Mg", 0.3091, 0.5081, 0.6562], ["Si", 0.0163, 0.3262, 0.9499], ["O", 0.8352, 0.2262, 0.8679], ["N", 0.7399, 0.7417, 0.6991], ["Si", 0.341, 0.1512, 0.8441], ["O", 0.1646, 0.8323, 0.6349], ["Mg", 0.8072, 0.4196, 0.793], ["Mg", 0.9661, 0.401, 0.8896], ["Si", 0.8023, 0.8074, 0.8769], ["Si", 0.8318, 0.0326, 0.6499], ["N", 0.8928, 0.7767, 0.8495], ["Mg", 0.5977, 0.1224, 0.8286], ["O", 0.848, 0.7547, 0.9061], ["O", 0.1547, 0.6036, 0.8967], ["Si", 0.7228, 0.1101, 0.7034], ["O", 0.6586, 0.3507, 0.9637], ["N", 0.6229, 0.4537, 0.7249], ["O", 0.9776, 0.5009, 0.6318], ["O", 0.3992, 0.6681, 0.6913], ["N", 0.0974, 0.4844, 0.8441], ["O", 0.2115, 0.4562, 0.7949], ["Mg", 0.8352, 0.4991, 0.9432], ["Si", 0.8398, 0.498, 0.6473], ["Mg", 0.4819, 0.3022, 0.9401], ["Si", 0.7348, 0.6359, 0.7272], ["Si", 0.4967, 0.6588, 0.9534], ["O", 0.2829, 0.8811, 0.7609]]}, "structure_after_r2scan": {"lattice_angstrom": [[9.228, 5.328, 0.0], [-9.228, 5.328, 0.0], [0.0, 0.0, 45.806]], "sites_fractional": [["Si", 0.9985, 0.4994, 0.5966], ["Si", 0.1652, 0.8305, 0.5986], ["Si", 0.9957, 0.0037, 0.5992], ["Si", 0.1697, 0.3315, 0.5965], ["Si", 0.3333, 0.6685, 0.5981], ["Si", 0.3248, 0.1546, 0.6002], ["Si", 0.4979, 0.5025, 0.6011], ["Si", 0.6676, 0.8384, 0.6004], ["Si", 0.5018, 1.0, 0.5967], ["Si", 0.6665, 0.3337, 0.5972], ["Si", 0.8308, 0.6633, 0.5976], ["Si", 0.8316, 0.1674, 0.5968], ["C", 0.1651, 0.666, 0.5845], ["C", 0.3313, 0.9966, 0.5845], ["C", 0.1657, 0.163, 0.5841], ["C", 0.3336, 0.5008, 0.5846], ["C", 0.5008, 0.833, 0.5842], ["C", 0.4947, 0.3302, 0.5876], ["C", 0.6655, 0.6674, 0.5861], ["C", 0.8314, 0.0003, 0.5839], ["C", 0.6668, 0.1696, 0.5835], ["C", 0.8314, 0.4993, 0.5831], ["C", 0.9978, 0.8339, 0.5863], ["C", 0.0018, 0.3336, 0.5847], ["Si", 0.1667, 0.6669, 0.5433], ["Si", 0.3326, 0.9995, 0.5434], ["Si", 0.1666, 0.1654, 0.5432], ["Si", 0.334, 0.5005, 0.5435], ["Si", 0.5006, 0.833, 0.5434], ["Si", 0.4982, 0.3324, 0.5443], ["Si", 0.666, 0.667, 0.5441], ["Si", 0.8327, 0.9993, 0.5432], ["Si", 0.6667, 0.1672, 0.5428], ["Si", 0.8327, 0.4998, 0.5426], ["Si", 0.9994, 0.8337, 0.5439], ["Si", 0.0006, 0.3333, 0.5431], ["C", 0.1667, 0.5, 0.5297], ["C", 0.3333, 0.8333, 0.5297], ["C", 0.1667, 1.0, 0.5297], ["C", 0.3333, 0.3333, 0.5297], ["C", 0.5, 0.6667, 0.5297], ["C", 0.5, 0.1667, 0.5297], ["C", 0.6667, 0.5, 0.5297], ["C", 0.8333, 0.8333, 0.5297], ["C", 0.6667, 1.0, 0.5297], ["C", 0.8333, 0.3333, 0.5297], ["C", 0.0, 0.6667, 0.5297], ["C", 0.0, 0.1667, 0.5297], ["Si", 0.1667, 0.5, 0.4883], ["Si", 0.3333, 0.8333, 0.4883], ["Si", 0.1667, 1.0, 0.4883], ["Si", 0.3333, 0.3333, 0.4883], ["Si", 0.5, 0.6667, 0.4883], ["Si", 0.5, 0.1667, 0.4883], ["Si", 0.6667, 0.5, 0.4883], ["Si", 0.8333, 0.8333, 0.4883], ["Si", 0.6667, 1.0, 0.4883], ["Si", 0.8333, 0.3333, 0.4883], ["Si", 0.0, 0.6667, 0.4883], ["Si", 0.0, 0.1667, 0.4883], ["C", 0.1667, 0.6667, 0.4746], ["C", 0.3333, 0.0, 0.4746], ["C", 0.1667, 0.1667, 0.4746], ["C", 0.3333, 0.5, 0.4746], ["C", 0.5, 0.8333, 0.4746], ["C", 0.5, 0.3333, 0.4746], ["C", 0.6667, 0.6667, 0.4746], ["C", 0.8333, 0.0, 0.4746], ["C", 0.6667, 0.1667, 0.4746], ["C", 0.8333, 0.5, 0.4746], ["C", 0.0, 0.8333, 0.4746], ["C", 0.0, 0.3333, 0.4746], ["Si", 0.1667, 0.6667, 0.4334], ["Si", 0.3333, 0.0, 0.4334], ["Si", 0.1667, 0.1667, 0.4334], ["Si", 0.3333, 0.5, 0.4334], ["Si", 0.5, 0.8333, 0.4334], ["Si", 0.5, 0.3333, 0.4334], ["Si", 0.6667, 0.6667, 0.4334], ["Si", 0.8333, 0.0, 0.4334], ["Si", 0.6667, 0.1667, 0.4334], ["Si", 0.8333, 0.5, 0.4334], ["Si", 0.0, 0.8333, 0.4334], ["Si", 0.0, 0.3333, 0.4334], ["C", 1.0, 0.5, 0.4197], ["C", 0.1667, 0.8333, 0.4197], ["C", 0.0, 0.0, 0.4197], ["C", 0.1667, 0.3333, 0.4197], ["C", 0.3333, 0.6667, 0.4197], ["C", 0.3333, 0.1667, 0.4197], ["C", 0.5, 0.5, 0.4197], ["C", 0.6667, 0.8333, 0.4197], ["C", 0.5, 1.0, 0.4197], ["C", 0.6667, 0.3333, 0.4197], ["C", 0.8333, 0.6667, 0.4197], ["C", 0.8333, 0.1667, 0.4197], ["Si", 1.0, 0.5, 0.3784], ["Si", 0.1667, 0.8333, 0.3784], ["Si", 0.0, 0.0, 0.3784], ["Si", 0.1667, 0.3333, 0.3784], ["Si", 0.3333, 0.6667, 0.3784], ["Si", 0.3333, 0.1667, 0.3784], ["Si", 0.5, 0.5, 0.3784], ["Si", 0.6667, 0.8333, 0.3784], ["Si", 0.5, 1.0, 0.3784], ["Si", 0.6667, 0.3333, 0.3784], ["Si", 0.8333, 0.6667, 0.3784], ["Si", 0.8333, 0.1667, 0.3784], ["C", 0.1667, 0.6667, 0.3646], ["C", 0.3333, 0.0, 0.3646], ["C", 0.1667, 0.1667, 0.3646], ["C", 0.3333, 0.5, 0.3646], ["C", 0.5, 0.8333, 0.3646], ["C", 0.5, 0.3333, 0.3646], ["C", 0.6667, 0.6667, 0.3646], ["C", 0.8333, 0.0, 0.3646], ["C", 0.6667, 0.1667, 0.3646], ["C", 0.8333, 0.5, 0.3646], ["C", 0.0, 0.8333, 0.3646], ["C", 0.0, 0.3333, 0.3646], ["H", 0.1667, 0.6667, 0.3413], ["H", 0.3333, 0.0, 0.3413], ["H", 0.1667, 0.1667, 0.3413], ["H", 0.3333, 0.5, 0.3413], ["H", 0.5, 0.8333, 0.3413], ["H", 0.5, 0.3333, 0.3413], ["H", 0.6667, 0.6667, 0.3413], ["H", 0.8333, 0.0, 0.3413], ["H", 0.6667, 0.1667, 0.3413], ["H", 0.8333, 0.5, 0.3413], ["H", 0.0, 0.8333, 0.3413], ["H", 0.0, 0.3333, 0.3413], ["Si", 0.0023, 0.497, 0.9971], ["Si", 0.1664, 0.8343, 0.9979], ["Si", 0.001, 0.9983, 0.9988], ["Si", 0.1663, 0.3322, 0.0016], ["Si", 0.3337, 0.6674, 0.0018], ["Si", 0.3295, 0.1632, 0.0013], ["Si", 0.4994, 0.4999, 0.0023], ["Si", 0.667, 0.8311, 0.0014], ["Si", 0.5039, 0.005, 0.9989], ["Si", 0.667, 0.3363, 0.9988], ["Si", 0.8356, 0.6649, 1.0], ["Si", 0.838, 0.17, 0.9998], ["C", 0.1663, 0.6663, 0.0121], ["C", 0.3355, 0.9996, 0.0135], ["C", 0.1658, 0.1658, 0.0144], ["C", 0.3334, 0.5006, 0.0147], ["C", 0.5015, 0.8358, 0.0134], ["C", 0.4982, 0.3321, 0.0133], ["C", 0.6678, 0.6656, 0.0145], ["C", 0.8329, 0.9993, 0.0125], ["C", 0.6695, 0.1697, 0.0126], ["C", 0.8361, 0.4987, 0.0129], ["C", 0.0003, 0.8322, 0.014], ["C", 0.0015, 0.3344, 0.0146], ["Si", 0.1656, 0.6664, 0.0542], ["Si", 0.3336, 0.9995, 0.0546], ["Si", 0.166, 0.1659, 0.0551], ["Si", 0.3328, 0.4998, 0.0556], ["Si", 0.5003, 0.8344, 0.055], ["Si", 0.4996, 0.3328, 0.055], ["Si", 0.6674, 0.6666, 0.0554], ["Si", 0.8334, 0.9997, 0.0545], ["Si", 0.6674, 0.1676, 0.0543], ["Si", 0.8346, 0.4996, 0.0543], ["Si", 0.0003, 0.833, 0.0545], ["Si", 0.9998, 0.3339, 0.0551], ["C", 0.1667, 0.5, 0.0686], ["C", 0.3333, 0.8333, 0.0686], ["C", 0.1667, 1.0, 0.0686], ["C", 0.3333, 0.3333, 0.0686], ["C", 0.5, 0.6667, 0.0686], ["C", 0.5, 0.1667, 0.0686], ["C", 0.6667, 0.5, 0.0686], ["C", 0.8333, 0.8333, 0.0686], ["C", 0.6667, 1.0, 0.0686], ["C", 0.8333, 0.3333, 0.0686], ["C", 0.0, 0.6667, 0.0686], ["C", 0.0, 0.1667, 0.0686], ["Si", 0.1667, 0.5, 0.1099], ["Si", 0.3333, 0.8333, 0.1099], ["Si", 0.1667, 1.0, 0.1099], ["Si", 0.3333, 0.3333, 0.1099], ["Si", 0.5, 0.6667, 0.1099], ["Si", 0.5, 0.1667, 0.1099], ["Si", 0.6667, 0.5, 0.1099], ["Si", 0.8333, 0.8333, 0.1099], ["Si", 0.6667, 1.0, 0.1099], ["Si", 0.8333, 0.3333, 0.1099], ["Si", 0.0, 0.6667, 0.1099], ["Si", 0.0, 0.1667, 0.1099], ["C", 0.1667, 0.6667, 0.1237], ["C", 0.3333, 0.0, 0.1237], ["C", 0.1667, 0.1667, 0.1237], ["C", 0.3333, 0.5, 0.1237], ["C", 0.5, 0.8333, 0.1237], ["C", 0.5, 0.3333, 0.1237], ["C", 0.6667, 0.6667, 0.1237], ["C", 0.8333, 0.0, 0.1237], ["C", 0.6667, 0.1667, 0.1237], ["C", 0.8333, 0.5, 0.1237], ["C", 0.0, 0.8333, 0.1237], ["C", 0.0, 0.3333, 0.1237], ["Si", 0.1667, 0.6667, 0.1649], ["Si", 0.3333, 0.0, 0.1649], ["Si", 0.1667, 0.1667, 0.1649], ["Si", 0.3333, 0.5, 0.1649], ["Si", 0.5, 0.8333, 0.1649], ["Si", 0.5, 0.3333, 0.1649], ["Si", 0.6667, 0.6667, 0.1649], ["Si", 0.8333, 0.0, 0.1649], ["Si", 0.6667, 0.1667, 0.1649], ["Si", 0.8333, 0.5, 0.1649], ["Si", 0.0, 0.8333, 0.1649], ["Si", 0.0, 0.3333, 0.1649], ["C", 1.0, 0.5, 0.1785], ["C", 0.1667, 0.8333, 0.1785], ["C", 0.0, 0.0, 0.1785], ["C", 0.1667, 0.3333, 0.1785], ["C", 0.3333, 0.6667, 0.1785], ["C", 0.3333, 0.1667, 0.1785], ["C", 0.5, 0.5, 0.1785], ["C", 0.6667, 0.8333, 0.1785], ["C", 0.5, 1.0, 0.1785], ["C", 0.6667, 0.3333, 0.1785], ["C", 0.8333, 0.6667, 0.1785], ["C", 0.8333, 0.1667, 0.1785], ["Si", 1.0, 0.5, 0.2199], ["Si", 0.1667, 0.8333, 0.2199], ["Si", 0.0, 0.0, 0.2199], ["Si", 0.1667, 0.3333, 0.2199], ["Si", 0.3333, 0.6667, 0.2199], ["Si", 0.3333, 0.1667, 0.2199], ["Si", 0.5, 0.5, 0.2199], ["Si", 0.6667, 0.8333, 0.2199], ["Si", 0.5, 1.0, 0.2199], ["Si", 0.6667, 0.3333, 0.2199], ["Si", 0.8333, 0.6667, 0.2199], ["Si", 0.8333, 0.1667, 0.2199], ["C", 0.1667, 0.6667, 0.2336], ["C", 0.3333, 0.0, 0.2336], ["C", 0.1667, 0.1667, 0.2336], ["C", 0.3333, 0.5, 0.2336], ["C", 0.5, 0.8333, 0.2336], ["C", 0.5, 0.3333, 0.2336], ["C", 0.6667, 0.6667, 0.2336], ["C", 0.8333, 0.0, 0.2336], ["C", 0.6667, 0.1667, 0.2336], ["C", 0.8333, 0.5, 0.2336], ["C", 0.0, 0.8333, 0.2336], ["C", 0.0, 0.3333, 0.2336], ["H", 0.1667, 0.6667, 0.257], ["H", 0.3333, 0.0, 0.257], ["H", 0.1667, 0.1667, 0.257], ["H", 0.3333, 0.5, 0.257], ["H", 0.5, 0.8333, 0.257], ["H", 0.5, 0.3333, 0.257], ["H", 0.6667, 0.6667, 0.257], ["H", 0.8333, 0.0, 0.257], ["H", 0.6667, 0.1667, 0.257], ["H", 0.8333, 0.5, 0.257], ["H", 0.0, 0.8333, 0.257], ["H", 0.0, 0.3333, 0.257], ["O", 0.7943, 0.2041, 0.7314], ["O", 0.4849, 0.3236, 0.8456], ["O", 0.6637, 0.1935, 0.6854], ["O", 0.4903, 0.5119, 0.9655], ["Mg", 0.2188, 0.7166, 0.9361], ["O", 0.6844, 0.3483, 0.6344], ["O", 0.0095, 0.5297, 0.7879], ["O", 0.9534, 0.8257, 0.7935], ["N", 0.6849, 0.8606, 0.6384], ["O", 0.0265, 0.2888, 0.9157], ["O", 0.5205, 0.1763, 0.9155], ["Si", 0.3782, 0.8115, 0.7802], ["Mg", 0.9464, 0.6427, 0.8812], ["O", 0.5075, 0.426, 0.9058], ["Mg", 0.0332, 0.7122, 0.7698], ["N", 0.8432, 0.0657, 0.6859], ["Mg", 0.219, 0.2577, 0.7959], ["Si", 0.2207, 0.5577, 0.7048], ["O", 0.7669, 0.5467, 0.8104], ["Mg", 0.0742, 0.1179, 0.8981], ["O", 0.1808, 0.6832, 0.7121], ["Mg", 0.466, 0.8413, 0.6575], ["Si", 0.162, 0.171, 0.6502], ["O", 0.6638, 0.6715, 0.7546], ["Mg", 0.8468, 0.8226, 0.9431], ["O", 0.5664, 0.9412, 0.711], ["O", 0.6203, 0.672, 0.873], ["O", 0.8197, 0.6319, 0.6344], ["N", 0.8509, 0.9633, 0.8873], ["O", 0.7409, 0.9442, 0.7676], ["O", 0.3758, 0.1591, 0.7393], ["O", 0.4977, 0.5191, 0.6368], ["O", 0.1782, 0.0331, 0.9154], ["O", 0.426, 0.0626, 0.8506], ["N", 0.0122, 0.9952, 0.9621], ["N", 0.008, 0.4821, 0.9586], ["O", 0.0344, 0.0778, 0.7353], ["Mg", 0.3925, 0.0742, 0.7788], ["Si", 0.2255, 0.5715, 0.8681], ["Si", 0.748, 0.0411, 0.8829], ["Si", 0.6331, 0.775, 0.7765], ["Mg", 0.7488, 0.3594, 0.7118], ["N", 0.9944, 0.0381, 0.637], ["O", 0.3213, 0.4909, 0.8783], ["Mg", 0.4094, 0.9044, 0.874], ["N", 0.2902, 0.1208, 0.6395], ["O", 0.4887, 0.6599, 0.9189], ["O", 0.0213, 0.1217, 0.8083], ["O", 0.1932, 0.322, 0.6323], ["Mg", 0.5201, 0.155, 0.6571], ["Si", 0.4807, 0.5503, 0.8933], ["O", 0.1586, 0.3368, 0.9659], ["O", 0.6708, 0.0474, 0.9132], ["O", 0.8264, 0.6558, 0.9646], ["O", 0.8658, 0.1889, 0.9644], ["Si", 0.5235, 0.0348, 0.9278], ["Mg", 0.9167, 0.9278, 0.7028], ["Mg", 0.6745, 0.6763, 0.6577], ["Mg", 0.951, 0.2381, 0.8295], ["Mg", 0.568, 0.7574, 0.7176], ["Mg", 0.0112, 0.697, 0.6994], ["Mg", 0.9428, 0.0018, 0.7729], ["O", 0.3884, 0.8851, 0.9152], ["O", 0.5121, 0.0083, 0.6314], ["O", 0.8971, 0.6547, 0.7362], ["Mg", 0.5496, 0.7607, 0.8431], ["N", 0.1739, 0.8493, 0.961], ["O", 0.3551, 0.6702, 0.9648], ["O", 0.8268, 0.1607, 0.6322], ["O", 0.8144, 0.4481, 0.8965], ["Mg", 0.3472, 0.8868, 0.7168], ["O", 0.7874, 0.214, 0.807], ["O", 0.4145, 0.3799, 0.773], ["N", 0.4622, 0.7308, 0.7637], ["O", 0.1855, 0.2182, 0.6838], ["O", 0.3147, 0.1521, 0.9649], ["Mg", 0.5585, 0.4148, 0.8069], ["Mg", 0.2058, 0.1009, 0.7153], ["Mg", 0.7018, 0.1116, 0.7701], ["O", 0.2831, 0.1149, 0.8093], ["O", 0.2632, 0.705, 0.8045], ["Mg", 0.0548, 0.9815, 0.8305], ["O", 0.1967, 0.1231, 0.8598], ["Si", 0.509, 0.3188, 0.7517], ["N", 0.5922, 0.2718, 0.778], ["Si", 0.2183, 0.9457, 0.661], ["O", 0.3646, 0.9582, 0.6762], ["O", 0.5218, 0.0171, 0.9632], ["Mg", 0.0478, 0.2573, 0.7081], ["O", 0.3375, 0.6719, 0.6333], ["O", 0.2026, 0.4486, 0.7314], ["O", 0.6489, 0.8003, 0.9642], ["O", 0.1261, 0.4431, 0.68], ["O", 0.857, 0.5103, 0.6815], ["N", 0.6615, 0.7334, 0.8107], ["Si", 0.8138, 0.7154, 0.8161], ["Si", 0.1381, 0.5316, 0.8079], ["Si", 0.1643, 0.9974, 0.9492], ["O", 0.6138, 0.9559, 0.8587], ["Mg", 0.3399, 0.5103, 0.7622], ["O", 0.5005, 0.9685, 0.794], ["Mg", 0.6033, 0.3323, 0.8855], ["O", 0.3581, 0.7223, 0.8566], ["N", 0.1034, 0.9148, 0.6887], ["Mg", 0.31, 0.5032, 0.656], ["Si", 0.0142, 0.3251, 0.9497], ["O", 0.8393, 0.198, 0.8668], ["N", 0.7319, 0.7252, 0.6998], ["Si", 0.3466, 0.1572, 0.8437], ["O", 0.1632, 0.8261, 0.6345], ["Mg", 0.8015, 0.3951, 0.7939], ["Mg", 0.9499, 0.3775, 0.8887], ["Si", 0.8065, 0.7919, 0.8793], ["Si", 0.8307, 0.027, 0.6496], ["N", 0.8965, 0.7734, 0.8499], ["Mg", 0.6082, 0.0913, 0.8288], ["O", 0.8513, 0.7251, 0.9066], ["O", 0.1344, 0.6029, 0.8942], ["Si", 0.7162, 0.0948, 0.703], ["O", 0.6561, 0.3491, 0.9636], ["N", 0.6165, 0.4333, 0.7256], ["O", 0.9756, 0.4976, 0.632], ["O", 0.3921, 0.649, 0.6918], ["N", 0.0906, 0.4708, 0.8433], ["O", 0.2046, 0.4346, 0.7948], ["Mg", 0.8286, 0.4961, 0.9418], ["Si", 0.8366, 0.4921, 0.6472], ["Mg", 0.4767, 0.301, 0.9412], ["Si", 0.7281, 0.6166, 0.7274], ["Si", 0.4952, 0.6591, 0.9532], ["O", 0.2821, 0.8645, 0.7601]]}, "definitions": "The barrier for holes is the channel's valence edge less the insulator's, and that for electrons is the insulator's conduction edge less the channel's. By our own rule, the glass's valence edge passes over one filled level for every 20 anions, which in oxides usually puts it 0.2 to 0.7 eV under the highest, and with nitrogen can put it further. Its conduction edge passes over up to as many empty levels that are spread over fewer than ten atoms.", "run_times": ["r²SCAN and HSE06 on the channel's crystal (8 atoms): 8 s on 16 vCPUs (Intel Xeon).", "melt, quench and vibrations of the glass with PET-MAD, 6 runs (125 atoms): 2,626 to 3,524 s each on 4 vCPUs (AMD EPYC).", "r²SCAN relaxation of the glass in the DFT code, 6 runs (125 atoms): 134 to 455 s each on 16 vCPUs (AMD EPYC, Intel Xeon).", "levels of the glass in the DFT code, once with HSE06 and twice with dielectric-dependent PBE0, 6 runs (125 atoms): 234 to 472 s each on 16 vCPUs (AMD EPYC, Intel Xeon).", "melt and quench of the insulator on the channel with PET-MAD, 10 runs (299 atoms): 787 to 2,146 s each on 16 vCPUs (AMD EPYC, Intel Xeon).", "r²SCAN relaxation of the stack in the DFT code, 10 runs (395 atoms): 208 to 486 s each on 16 vCPUs (Intel Xeon)."]}